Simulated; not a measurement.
{"what": "Modifying a surface, as before an etch: added F, on bare Si₀.₅Ge₀.₅(100), with buckled dimers (p(2×2))", "coverage": "2 F atoms in the cell, which is 1.6 per nm², or 1/4 for each (1×1) cell of the unreconstructed face", "series": "The coverage changes, through 2, 4, 6, 8, 10, 12, 16 and 20 in the cell.", "method": "Plane-wave PAW DFT in our DFT code, with a smooth cutoff centred on 570 eV, a Γ-centred 3×3 mesh, a dipole correction, and Gaussian smearing of 0.02 eV, extrapolated to zero. Slabs and gases were relaxed in r²SCAN+rVV10. RPBE, rev-vdW-DF2 and HSE06 are single points on the r²SCAN+rVV10 structures and lattice, and of those only rev-vdW-DF2 has dispersion. The cell keeps the untreated lattice, so a modified layer can be strained. Energies have no zero-point, thermal or spin–orbit terms, and none is a barrier. Each slab's energy had a search for lower electronic states, spin-polarised ones included (a lighter one in HSE06). Each gas is the lowest of a few shapes, in each functional's own lowest spin, which needn't be the measured ground state.", "starting_surface": "Ge₂₈H₁₆Si₂₈, over 122.5 Å². The slab was cut from the bulk crystal, with 7 atomic layers and an H-capped back. The lowest 2 layers and their H are held. The alloy is one random arrangement, with each layer half Ge and every dimer Si–Ge, whereas Ge gathers at a real face.", "search": "Basin hopping with short anneals, on the learned potentials PET-MAD-XS and PET-MAD-S (1.6), which have no spin, tried 4,133 structures, with the added atoms on the surface, in its bonds and beneath it. The surface's own atoms could move, but none was added or lost. A structure didn't count if a molecule had come off, if two like added atoms had bonded, if one lay among the held atoms, or if it stood over 6 Å above the starting top. Nor did a plain overlayer beneath which Si and Ge had changed places, though in r²SCAN+rVV10 two such exchanges together lowered the bare face's mean reaction energies with H, F, Cl and Br by 1 to 14% (0.06 to 0.77 eV a cell). DFT calculated 7 of them and relaxed 4, with PET-MAD-S choosing the optimiser's steps. The lowest in this cell needn't be the real surface's form, nor one that it can reach.", "known_errors": "This kind's check against measurements passed for structures, and missed for energies and levels. In r²SCAN+rVV10, 25 bond lengths of adatoms on metals, Si and Ge were off by a mean 1.3% (0.03 Å), and the commonest site was right in all 30 layers, though for I on Ni(100) the lowest structure was a rebuilt one, and not the measured overlayer. It overbound H, O, Cl and I on metals by a mean 12% of the bond to the free atom (0.41 eV in 14 cases, against a mark of 8%), and by 28% in the four with a halogen. On those 14, rev-vdW-DF2 erred by 12% and RPBE by 5%. They take the lowest calculated coverage, which can be below the measured one. In r²SCAN+rVV10, eight changes of a work function, ionisation energy or electron affinity were off by a mean 38% (0.51 eV, against a mark of 25%), and 11 of 12 measured signs were right. The largest error was 87% (2.6 eV), for O on diamond, where the search found a rebuilt layer that the real surface needn't have. No binding energy was checked on a semiconductor. Against nine measured enthalpies of reactions among main-group gases, the bare electronic energies were off by a mean 2% (0.16 eV) in r²SCAN+rVV10, 8% in RPBE, 5% in rev-vdW-DF2 and 2% in HSE06. Against four of tungsten's fluorides, which also lack spin–orbit coupling, r²SCAN+rVV10 overbound by a mean 7% (0.9 eV). Removal energies haven't been checked against measurements, and aren't etch rates. They can jump by several eV between coverages, with how well the hole heals. Of about 1,600 whose remaining atoms another calculation also reached, a fifth were over 10% lower with the rest in its lowest known form. RPBE's removal energies can be far below the others'. In one test each on Si, TiN and HfO₂, relaxing the slabs in RPBE at its own volume raised them by 1, 5 and 19% (up to 0.65 eV), which closed under a fifth of that difference. A second search, twice as hard and from another seed, ended over 0.05 eV a cell above or below the first in 3 of 78 plain overlayers, and in 33 of 76 rebuilt layers. Those 33 differed by a median 3% of the mean reaction energy (0.04 eV), and four by over 10%. On the same structures and one k-point, VASP differed from our DFT code by a mean 0.7% in both 173 reaction energies (0.01 eV) and 100 removal energies (0.03 eV).", "lowest_structure_in_r²SCAN+rVV10": "The added atoms lie on the surface, and break none of its back bonds.", "reaction_energies_eV (negative is downhill)": [{"reaction": "1/2 F₂(g) → F(surface)", "mean_from_the_starting_surface": {"r²SCAN+rVV10": -4.62, "RPBE": -4.11, "rev-vdW-DF2": -4.33, "HSE06": -4.51}, "methods_on_its_sign": "they agree"}, {"reaction": "F(g) → F(surface)", "mean_from_the_starting_surface": {"r²SCAN+rVV10": -5.49, "RPBE": -5.09, "rev-vdW-DF2": -5.51, "HSE06": -5.28}, "methods_on_its_sign": "they agree"}, {"reaction": "HF(g) → F(surface) + 1/2 H₂(g)", "mean_from_the_starting_surface": {"r²SCAN+rVV10": -1.81, "RPBE": -1.41, "rev-vdW-DF2": -1.62, "HSE06": -1.6}, "methods_on_its_sign": "they agree"}], "taking_off_an_atom": {"about": "The energy to take one atom of the surface into the gas, alone or with ligands from within 5 Å. PET-MAD-S ranked up to 12 unlike atoms that have enough within that reach, mostly with only their own and the nearest others, and DFT relaxed what the easiest of those left behind. That had no further search, so each value is an upper bound on its reaction's energy in this cell. A lone atom was taken from a modified site. Bonds and moves are net changes, since a like atom can drop into the hole. Only these products were tried.", "from_this_surface": [{"leaves_as": "SiF(g)", "its_unpaired_electrons_in_r²SCAN+rVV10": 1, "energy_eV": {"r²SCAN+rVV10": 4.97, "RPBE": 3.93, "rev-vdW-DF2": 4.35, "HSE06": 4.71}, "methods_on_the_sign": "they agree", "bonds_cut": {"Ge–Si": 3}, "its_ligands": "It had 1 of its 1 ligand already.", "atoms_tried": 6, "largest_move_of_the_rest_Å": 0.66}], "from_the_starting_surface": [{"leaves_as": "Si(g)", "its_unpaired_electrons_in_r²SCAN+rVV10": 2, "energy_eV": {"r²SCAN+rVV10": 5.72, "RPBE": 4.77, "rev-vdW-DF2": 5.21, "HSE06": 5.53}, "methods_on_the_sign": "they agree", "bonds_cut": {"Ge–Si": 3}, "atoms_tried": 8, "largest_move_of_the_rest_Å": 0.72}, {"leaves_as": "Ge(g)", "its_unpaired_electrons_in_r²SCAN+rVV10": 2, "energy_eV": {"r²SCAN+rVV10": 5.24, "RPBE": 4.19, "rev-vdW-DF2": 4.74, "HSE06": 4.98}, "methods_on_the_sign": "they agree", "bonds_cut": {"Ge–Ge": 3, "Ge–Si": 1}, "net_bonds_gained_by_the_rest": {"Ge–Si": 1}, "atoms_tried": 8, "largest_move_of_the_rest_Å": 2.6}]}, "the_modified_layer": {"about": "All in r²SCAN+rVV10, as means over each group. For the surface's own atoms, two numbers are the values before and after the modification. Bonds are judged by distance. A back bond joins two of the starting surface's atoms, other than H and terminal groups, and counts as broken once it's 25% longer or another atom has gone into it. ICOHP (more negative for a stronger covalent bond, and not a bond energy) and the bond order ICOBI come from our DFT code's own, still provisional projection, and compare only between bonds of the same elements. Bader's charges are left out where their basins are in doubt. Löwdin's depend on the projection, and show only trends.", "added_atoms": [{"atoms": "2 F, bonded to 1 Si", "height_over_those_Å": 1.51, "Bader_charge_e": -0.88, "Löwdin_charge_e": -0.47, "F–Si": {"length_Å": 1.61, "ICOHP_eV": -7.99, "ICOBI": 0.66}}], "lowest_and_highest_added_atom_over_the_starting_top_Å": [1.05, 1.06], "mean_distance_to_the_nearest_like_added_atom_Å": {"F": 5.1}, "the_surface's_atoms": [{"atoms": "2 Si, bonded to 1 F of the added atoms", "rise_Å": 0.44, "Bader_charge_e": [0.12, 1.02], "change_of_Löwdin_charge_e": 0.48, "back_bonds_an_atom": {"before": 3.0, "kept": 3.0}, "kept_back_bonds": {"to": "Ge, Si", "length_Å": [2.39, 2.426], "ICOHP_eV": [-5.54, -5.23], "ICOBI": [0.983, 0.856]}}], "broken_back_bonds_in_the_cell": 0}, "levels_eV": {"about": "The edges are the highest filled and lowest empty levels on the mesh, from the vacuum over the top face. The whole slab's are often states of its untreated back, so the upper half's take only levels with a third or more of their weight above about the starting slab's middle, and can jump by 1 eV or more as a level crosses that share. They are a thin slab's, which may be surface states, and aren't the bulk's ionisation energy or electron affinity.", "edges": {"r²SCAN+rVV10": {"before": {"whole_slab": [-5.28, -4.82], "upper_half": [-5.28, -4.82]}, "after": {"whole_slab": [-5.56, -4.94], "upper_half": [-5.56, -4.94]}}, "HSE06": {"before": {"whole_slab": [-5.42, -4.61], "upper_half": [-5.42, -4.61]}, "after": {"whole_slab": [-5.7, -4.75], "upper_half": [-5.7, -4.75]}}}, "rise_of_the_vacuum_level_over_the_held_atoms'_potential": {"r²SCAN+rVV10": 0.35, "RPBE": 0.34, "rev-vdW-DF2": 0.36, "HSE06": 0.38}}, "other_structures": {"others_that_r²SCAN+rVV10_relaxed_to_within_0.01_to_0.2_eV_a_cell": 2, "some_with_other_sites_or_bonds (which needn't be the next lowest)": [{"r²SCAN+rVV10_energy_above_this_one_eV_a_cell": 0.79, "added_atoms": "2 F bonded to 1 Si. Broken bonds of the surface's own: 2. New ones: 2."}]}, "structure": {"about": "Relaxed in r²SCAN+rVV10, in Cartesian Å, and without its 48 deepest atoms.", "cell": [[11.067, 0.0, 0.0], [0.0, 11.067, 0.0], [0.0, 0.0, 29.0]], "added": ["F 10.85 5.60 12.60", "F 5.76 5.43 12.59"], "others": ["Ge 8.63 7.88 11.54", "Ge 3.09 2.27 11.53", "Ge 2.31 8.81 11.47", "Si 10.43 6.19 11.16", "Si 5.94 5.17 11.01", "Ge 7.65 3.43 10.69", "Si 4.68 0.66 10.64", "Si 0.64 10.36 10.60", "Ge 1.30 7.03 10.01", "Ge 4.09 4.02 10.00", "Si 9.65 9.48 9.99", "Ge 6.85 1.31 9.92", "Si 7.03 6.94 9.90", "Si 4.00 9.66 9.89", "Si 1.49 1.35 9.86", "Ge 9.74 4.28 9.83", "Si 5.54 8.31 8.65", "Ge 2.68 5.50 8.65", "Ge 8.38 10.99 8.60", "Si 0.06 2.75 8.55", "Ge 0.01 8.32 8.40", "Si 2.77 11.06 8.39", "Si 8.23 5.58 8.38", "Ge 5.51 2.86 8.38"]}, "beyond_DFT": {"method": "The RPA is exact exchange and the random-phase approximation's correlation on PBEsol's orbitals, in our DFT code, as single points without spin on the r²SCAN+rVV10 structures, and rSE adds renormalised single excitations. The slabs have one shifted k-point, or 2×2 where that needed a large correction, and 10 Å or more of vacuum, and the response a cutoff of 200 eV, with our DFT code's own corrections for the mesh and that cutoff. A 2×2 mesh moved three such energies by at most 2%, and six with large corrections by 1 to 22% (about 0.02 eV at most). 400 eV moved three on Si(100) by about 1%. These values haven't been checked against measurements.", "k_mesh": "1×1", "reaction": "1/2 F₂(g) → F(surface)", "mean_from_the_starting_surface_eV": {"RPA": -4.42, "RPA+rSE": -4.58}}, "run_times": ["r²SCAN+rVV10 relaxation of the starting surface in our DFT code, with other functionals' single points (72 atoms): 2,432 s on 16 vCPUs (Intel Xeon).", "r²SCAN+rVV10 relaxations of a gas in our DFT code, with other functionals' single points, 7 runs (1 to 2 atoms): 29 to 1,851 s each on 8 vCPUs (AMD EPYC).", "relaxations with the treatment undone, on the learned potential PET-MAD-S (1.6): 43 s on 16 vCPUs (AMD EPYC 9755).", "r²SCAN+rVV10 relaxations of the surfaces that products leave behind, in our DFT code, with other functionals' single points, 2 runs (71 to 72 atoms): 3,720 to 6,464 s each on 16 vCPUs (AMD EPYC).", "HSE06 single points in our DFT code, from r²SCAN+rVV10's states, 2 runs (71 to 74 atoms): 3,695 to 4,249 s each on 32 vCPUs (AMD EPYC 9755, Intel Xeon).", "basin hopping on the learned potentials PET-MAD-XS and PET-MAD-S (1.6), 2 runs (74 atoms): 732 to 946 s each on 16 vCPUs (AMD EPYC).", "r²SCAN+rVV10 relaxations of a coverage's candidates in our DFT code, with other functionals' single points (74 atoms): 5,172 s on 16 vCPUs (AMD EPYC 9755).", "a look for atoms to remove, on the learned potential PET-MAD-S (1.6): 26 s on 16 vCPUs (AMD EPYC 9755).", "the RPA on PBEsol's orbitals, in our DFT code, 3 runs (2 to 74 atoms): 12 to 60 s each on one H100."]}